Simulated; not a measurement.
{"subject": "Diffusion of Sn in place of Si, with one Si vacancy, along the (114)[1-10] symmetric tilt boundary of WSi2 (C11b)", "series": ["Vacancies, alone or with a guest, diffusing along the (114)[1-10] symmetric tilt boundary of WSi2 (C11b), in which the moving element changes", "Diffusion of Sn in place of Si, with one Si vacancy, along grain boundaries of WSi2 (C11b), in which the boundary changes"], "method": "Plane-wave PAW r²SCAN, at a cutoff of 330 eV, with no spin–orbit coupling, zero-point energy, tunnelling or entropy. The periodic cell has 144 sites and one defect, 9.1 Å from its images. Its size is fixed, as are the atoms at its second boundary, 12.0 Å away. The perfect crystal's cell has 81 sites, and meshes that are about as dense. The perfect crystal's lowest form was also relaxed in r²SCAN in a cell of 432 sites. That changes its lowest energy by -0.49 eV in r²SCAN, -0.42 eV in PBEsol and -0.41 eV in RPBE, and the segregation energies count from there. The perfect crystal's barriers are still the smaller cell's. A learned potential proposed the defect's forms and the hops between them, some of several atoms at once, within about 4.5 Å of the boundary. An optimiser of ours then relaxed on r²SCAN's forces the forms that might be lowest, and the forms and saddles of the lowest routes, aiming at 0.03 eV/Å, on 4 k-points and with a Gaussian smearing of 0.25 eV. Those runs had no spin. It passed by those of the host's hops that the potential, corrected by the case's DFT results, put about 0.3 eV or more under their route's top. Hops in which atoms pass from site to site in a ring round the cell, or that take an antisite about half its width from the rest of the defect, were left out. Each relaxed hop was traced from end to end, in steps that move no atom by more than about 1 Å, so a short one may have no points but its ends and its top. No frequencies were calculated. Each energy is a single point on 29 k-points, with a search for lower electronic states, extrapolated from a smearing of 0.15 eV. There the program solves a few k-points and interpolates to the rest, and the search's trials take a coarser mesh. The other methods are such single points on r²SCAN's deciding structures, on 29 k-points, scaled to their own volume of WSi2: PBEsol (330 eV, lengths × 0.9988) and RPBE (330 eV, lengths × 1.011). Lengths, charges and moments are r²SCAN's. A route is a chain of hops that carries Sn on without end, at least partly along the named direction, and its migration barrier is its highest point over that defect's lowest form. A guest and its vacancy or extra atom travel together, within about half the cell's width, so routes on which they part are left out. Of the host's atoms only Si was sent from site to site, so forms and routes with antisites weren't sought, though any that turned up count. They could raise or lower the barrier. Each migration barrier counts from the lowest state in its own cell, so where the boundary binds the mover it can have a higher one than the crystal and still carry more.", "known_errors": "In random cases without a gap, a second search, twice as hard and on another potential, changed the easiest direction's value by 0.03 eV on average (2% of the mean value), and by over 0.1 eV in 4 of 32, and the other direction's by 0.02 eV on average (1% of the mean value), and by over 0.1 eV in 3 of 32. In tests, mostly of metals' grain boundaries, a new search in a cell of about twice the area changed the easiest direction's value by 0.15 eV on average (8% of the mean value), and by over 0.1 eV in 7 of 12, and the other direction's by 0.13 eV on average (6% of the mean value), and by over 0.1 eV in 3 of 11. One ordered boundary or interface at 0 K isn't a real one, which is more disordered and has many routes. In MoSi2 and WSi2 a defect's energy can converge slowly with the cell's size. So a weak binding's sign may differ at a lower coverage. ", "lab_check": "Too few measurements could be compared to pass or fail our migration barriers in conducting compounds. The mean error of r²SCAN was 1.56 eV for 3 loosely measured activation energies of guests in films of TiN (205% of their size, with all of ours too high). Such measurements disagree widely, and a film may have open gaps between its grains.", "clean_boundary": {"method": "r²SCAN", "crystal": "C11b", "disorientation_deg": 81.48, "energy_J_m2": 2.038, "excess_volume_A": 0.17, "work_of_separation_J_m2": 3.56, "roomiest_hole_radius_A": 2.04, "roomiest_hole_radius_in_the_bulk_A": 1.74, "repeat_in_coincidence_cells": 1, "found_by": "A search of 1,028 trials on interatomic potentials, ranked by the learned PET-MAD, varied the grains' slide, the boundary's number of atoms and its repeat, at the crystal's composition. r²SCAN relaxed the lowest candidates, and this is the lowest of those that ended soundly, or the simplest that ties with it. Another form lies within 3% of its energy."}, "in_the_perfect_crystal": [{"defect": "Sn in place of Si, with one Si vacancy", "searched": {"PET-MAD": {"starts": 42, "forms": 11, "paths": 14}, "r²SCAN": {"forms": 3, "paths": 2}}, "forms": [{"form": "A", "Sn": {"neighbours_A": {"W": [2.67, 2.67, 2.67, 2.67, 2.79], "Si": [2.76, 2.76, 2.76, 2.76, 3.21, 3.21, 3.21, 3.22]}, "next_atom_beyond_those_A": 3.99, "Voronoi_volume_A3": 16.4, "from_the_nearest_Si_site_A": 0.16, "Bader_charge_e": 0.15}, "emptiest_Si_site_before_it_was_emptied": {"neighbours_A": {"Si": [2.58, 2.63, 2.63, 2.63, 2.63, 3.21, 3.21, 3.21, 3.21], "W": [2.61, 2.61, 2.61, 2.61, 2.61]}, "next_atom_beyond_those_A": 4.12, "Voronoi_volume_A3": 13.4}, "nearest_atom_to_that_site_now_A": 2.42, "Sn_to_that_A": 2.42, "over_the_lowest_form_eV": {"r²SCAN": 0.0}}, {"form": "B", "Sn": {"neighbours_A": {"W": [2.62, 2.63, 2.76, 2.76, 2.91], "Si": [2.64, 2.64, 2.74, 2.81, 2.99, 2.99, 3.36, 3.36]}, "next_atom_beyond_those_A": 3.99, "Voronoi_volume_A3": 16.2, "from_the_nearest_Si_site_A": 0.26, "Bader_charge_e": 0.3}, "emptiest_Si_site_before_it_was_emptied": {"neighbours_A": {"Si": [2.58, 2.63, 2.63, 2.63, 2.63, 3.21, 3.21, 3.21, 3.21], "W": [2.61, 2.61, 2.61, 2.61, 2.61]}, "next_atom_beyond_those_A": 4.12, "Voronoi_volume_A3": 13.4}, "nearest_atom_to_that_site_now_A": 2.37, "Sn_to_that_A": 2.37, "over_the_lowest_form_eV": {"r²SCAN": 0.02}}, {"form": "C", "Sn": {"neighbours_A": {"Si": [2.65, 2.65, 2.67, 2.71, 2.71, 3.21, 3.21, 3.33], "W": [2.66, 2.69, 2.69, 2.73, 2.73]}, "next_atom_beyond_those_A": 4.02, "Voronoi_volume_A3": 14.7, "from_the_nearest_Si_site_A": 0.07, "Bader_charge_e": 0.19}, "emptiest_Si_site_before_it_was_emptied": {"neighbours_A": {"Si": [2.58, 2.63, 2.63, 2.63, 2.63, 3.21, 3.21, 3.21, 3.21], "W": [2.61, 2.61, 2.61, 2.61, 2.61]}, "next_atom_beyond_those_A": 4.12, "Voronoi_volume_A3": 13.4}, "nearest_atom_to_that_site_now_A": 2.45, "Sn_to_that_A": 3.15, "over_the_lowest_form_eV": {"r²SCAN": 0.56}}], "main_hops": [{"hop": 1, "between_forms": ["B", "B"], "atoms_that_move_A": [["Sn", 2.1]], "Sn_at_the_top": {"neighbours_A": {"W": [2.49, 2.49], "Si": [2.69, 2.69, 2.69, 2.69]}, "next_atom_beyond_those_A": 3.24, "Voronoi_volume_A3": 17.7, "Bader_charge_e": 0.34}, "top_over_its_two_ends_eV": {"r²SCAN": [0.64, 0.64]}, "top_over_the_lowest_form_eV": {"r²SCAN": 0.66}}, {"hop": 2, "between_forms": ["B", "C"], "atoms_that_move_A": [["Si", 2.41]], "Si_at_the_top": {"neighbours_A": {"Si": [2.36, 2.47], "W": [2.38, 2.45, 2.71], "Sn": [2.77]}, "next_atom_beyond_those_A": 2.99, "Voronoi_volume_A3": 16.4, "Bader_charge_e": 0.01}, "top_over_its_two_ends_eV": {"r²SCAN": [0.92, 0.38]}, "top_over_the_lowest_form_eV": {"r²SCAN": 0.94}}], "lowest_route_in_any_direction": {"hops_in_a_repeat": 10, "repeat_A": 4.54, "highest_hop": 2, "migration_barrier_eV": {"r²SCAN": 0.94, "PBEsol": 0.94, "RPBE": 0.87}}}], "at_the_boundary": [{"defect": "Sn in place of Si, with one Si vacancy", "searched": {"PET-MAD": {"starts": 292, "forms": 265, "paths": 268}, "r²SCAN": {"forms": 28, "paths": 18, "further_tops_looked_at": 5}}, "forms": [{"form": "A", "Sn": {"height_A": 0.52, "neighbours_A": {"Si": [2.76, 2.86, 3.0, 3.09, 3.22, 3.24, 3.44, 3.44], "W": [2.77, 2.78, 2.78, 2.98, 3.16, 3.18, 3.23]}, "next_atom_beyond_those_A": 3.62, "Voronoi_volume_A3": 18.5, "from_the_nearest_Si_site_A": 0.81, "Bader_charge_e": 0.25}, "emptiest_Si_site_before_it_was_emptied": {"height_A": 0.21, "neighbours_A": {"Si": [2.33, 2.33, 2.53, 2.56, 2.79, 3.0], "W": [2.45, 2.55, 2.67, 2.94]}, "next_atom_beyond_those_A": 3.39, "Voronoi_volume_A3": 13.5}, "nearest_atom_to_that_site_now_A": 1.61, "Sn_to_that_A": 1.61, "over_the_lowest_form_eV": {"r²SCAN": 0.0}}, {"form": "B", "Sn": {"height_A": 2.91, "neighbours_A": {"W": [2.67, 2.69, 2.7, 2.76, 2.81], "Si": [2.73, 2.75, 2.8, 2.8, 3.01, 3.21, 3.22, 3.26, 3.27]}, "next_atom_beyond_those_A": 3.96, "Voronoi_volume_A3": 15.9, "from_the_nearest_Si_site_A": 0.2, "Bader_charge_e": 0.15}, "emptiest_Si_site_before_it_was_emptied": {"height_A": 0.21, "neighbours_A": {"Si": [2.33, 2.33, 2.53, 2.56, 2.79, 3.0], "W": [2.45, 2.55, 2.67, 2.94]}, "next_atom_beyond_those_A": 3.39, "Voronoi_volume_A3": 13.5}, "nearest_atom_to_that_site_now_A": 1.49, "Sn_to_that_A": 4.12, "host_atoms_well_off_their_sites": 1, "over_the_lowest_form_eV": {"r²SCAN": 1.31}}, {"form": "C", "Sn": {"height_A": 2.4, "neighbours_A": {"Si": [2.67, 2.77, 2.81, 2.81, 3.08, 3.13, 3.16, 3.32, 3.37], "W": [2.7, 2.73, 2.75, 2.82, 2.88]}, "next_atom_beyond_those_A": 4.03, "Voronoi_volume_A3": 16.5, "from_the_nearest_Si_site_A": 0.28, "Bader_charge_e": 0.29}, "emptiest_Si_site_before_it_was_emptied": {"height_A": 1.71, "neighbours_A": {"Si": [2.39, 2.54, 2.58, 2.62, 2.79, 2.79], "W": [2.53, 2.55, 2.56, 2.76]}, "next_atom_beyond_those_A": 3.08, "Voronoi_volume_A3": 13.4}, "nearest_atom_to_that_site_now_A": 1.67, "Sn_to_that_A": 2.32, "host_atoms_well_off_their_sites": 1, "over_the_lowest_form_eV": {"r²SCAN": 1.73}}, {"form": "D", "Sn": {"height_A": 3.02, "neighbours_A": {"W": [2.69, 2.71, 2.72, 2.73, 2.75], "Si": [2.71, 2.73, 2.73, 2.73, 2.76, 3.07, 3.2, 3.23, 3.27]}, "next_atom_beyond_those_A": 4.08, "Voronoi_volume_A3": 14.9, "from_the_nearest_Si_site_A": 0.11, "Bader_charge_e": 0.18}, "emptiest_Si_site_before_it_was_emptied": {"height_A": 0.21, "neighbours_A": {"Si": [2.33, 2.33, 2.53, 2.56, 2.79, 3.0], "W": [2.45, 2.55, 2.67, 2.94]}, "next_atom_beyond_those_A": 3.39, "Voronoi_volume_A3": 13.5}, "nearest_atom_to_that_site_now_A": 1.55, "Sn_to_that_A": 4.78, "host_atoms_well_off_their_sites": 1, "over_the_lowest_form_eV": {"r²SCAN": 1.77}}, {"form": "E", "Sn": {"height_A": 1.63, "neighbours_A": {"Si": [2.49, 2.68, 2.72, 2.77, 2.84, 3.01], "W": [2.68, 2.76, 2.78, 2.91]}, "next_atom_beyond_those_A": 3.43, "Voronoi_volume_A3": 16.4, "from_the_nearest_Si_site_A": 0.27, "Bader_charge_e": 0.09}, "emptiest_Si_site_before_it_was_emptied": {"height_A": 2.6, "neighbours_A": {"Si": [2.56, 2.58, 2.58, 2.62, 2.63], "W": [2.58, 2.6, 2.62, 2.62, 2.64]}, "next_atom_beyond_those_A": 3.16, "Voronoi_volume_A3": 13.3}, "nearest_atom_to_that_site_now_A": 1.84, "Sn_to_that_A": 2.37, "host_atoms_well_off_their_sites": 1, "over_the_lowest_form_eV": {"r²SCAN": 2.34}}, {"form": "F", "Sn": {"height_A": 1.13, "neighbours_A": {"Si": [2.54, 2.91, 3.03, 3.19], "W": [2.67, 2.67, 2.75, 2.76, 2.78]}, "next_atom_beyond_those_A": 3.41, "Voronoi_volume_A3": 18.2, "from_the_nearest_Si_site_A": 0.05, "Bader_charge_e": 0.02}, "emptiest_Si_site_before_it_was_emptied": {"height_A": 3.08, "neighbours_A": {"Si": [2.55, 2.63, 2.63, 2.63, 2.63, 3.08, 3.19, 3.2, 3.21], "W": [2.57, 2.61, 2.62, 2.65, 2.65]}, "next_atom_beyond_those_A": 4.09, "Voronoi_volume_A3": 13.4}, "nearest_atom_to_that_site_now_A": 2.46, "Sn_to_that_A": 2.51, "over_the_lowest_form_eV": {"r²SCAN": 2.85}}, {"form": "G", "Sn": {"height_A": 3.08, "neighbours_A": {"Si": [2.66, 2.69, 2.71, 2.73, 2.8, 3.05, 3.19, 3.21, 3.24], "W": [2.68, 2.71, 2.72, 2.72, 2.8]}, "next_atom_beyond_those_A": 4.07, "Voronoi_volume_A3": 14.9, "from_the_nearest_Si_site_A": 0.0, "Bader_charge_e": 0.21}, "emptiest_Si_site_before_it_was_emptied": {"height_A": 3.08, "neighbours_A": {"Si": [2.55, 2.63, 2.63, 2.63, 2.63, 3.08, 3.19, 3.2, 3.21], "W": [2.57, 2.61, 2.62, 2.65, 2.65]}, "next_atom_beyond_those_A": 4.09, "Voronoi_volume_A3": 13.4}, "nearest_atom_to_that_site_now_A": 2.39, "Sn_to_that_A": 4.54, "over_the_lowest_form_eV": {"r²SCAN": 3.47}}], "main_hops": [{"hop": 1, "between_forms": ["one that isn't listed", "one that isn't listed"], "atoms_that_move_A": [["Sn", 2.14], ["Si", 0.99], ["Si", 0.85]], "Sn_at_the_top": {"height_A": 1.87, "neighbours_A": {"W": [2.5, 2.52, 2.92], "Si": [2.63, 2.67, 2.71, 2.86, 2.99, 3.05, 3.1]}, "next_atom_beyond_those_A": 3.64, "Voronoi_volume_A3": 17.2, "Bader_charge_e": 0.27}, "top_over_the_lowest_form_eV": {"r²SCAN": 2.83}}, {"hop": 2, "between_forms": ["C", "E"], "atoms_that_move_A": [["Sn", 2.11], ["Si", 1.66], ["Si", 1.18]], "Sn_at_the_top": {"height_A": 2.08, "neighbours_A": {"W": [2.57, 2.71, 2.95], "Si": [2.59, 2.6, 2.61, 2.73, 2.96]}, "next_atom_beyond_those_A": 3.25, "Voronoi_volume_A3": 17.5, "Bader_charge_e": 0.25}, "top_over_its_two_ends_eV": {"r²SCAN": [1.13, 0.52]}, "top_over_the_lowest_form_eV": {"r²SCAN": 2.86}}, {"hop": 3, "between_forms": ["F", "B"], "atoms_that_move_A": [["Sn", 2.31], ["Si", 1.74]], "Sn_at_the_top": {"height_A": 1.78, "neighbours_A": {"W": [2.51, 2.56, 2.63, 2.63], "Si": [2.59]}, "next_atom_beyond_those_A": 3.13, "Voronoi_volume_A3": 18.1, "Bader_charge_e": 0.04}, "top_over_its_two_ends_eV": {"r²SCAN": [0.78, 2.32]}, "top_over_the_lowest_form_eV": {"r²SCAN": 3.63}}, {"hop": 4, "between_forms": ["one that isn't listed", "one that isn't listed"], "atoms_that_move_A": [["Si", 2.43]], "Si_at_the_top": {"height_A": 3.6, "neighbours_A": {"Si": [2.37, 2.5, 2.91, 2.95], "W": [2.39, 2.47, 2.62], "Sn": [2.76]}, "next_atom_beyond_those_A": 3.14, "Voronoi_volume_A3": 16.0, "Bader_charge_e": 0.02}, "top_over_the_lowest_form_eV": {"r²SCAN": 3.65}}, {"hop": 5, "between_forms": ["one that isn't listed", "G"], "atoms_that_move_A": [["Si", 2.31]], "Si_at_the_top": {"height_A": 3.91, "neighbours_A": {"W": [2.37, 2.45, 2.77], "Si": [2.41, 2.51, 2.59, 2.82]}, "next_atom_beyond_those_A": 3.12, "Voronoi_volume_A3": 15.9, "Bader_charge_e": 0.04}, "top_over_the_lowest_form_eV": {"r²SCAN": 3.65}}, {"hop": 6, "between_forms": ["G", "D"], "atoms_that_move_A": [["Si", 2.26], ["Si", 1.5]], "Si_at_the_top": {"height_A": 1.47, "neighbours_A": {"Si": [2.29], "W": [2.41, 2.48, 2.49, 2.55]}, "next_atom_beyond_those_A": 2.86, "Voronoi_volume_A3": 15.9, "Bader_charge_e": -0.1}, "top_over_its_two_ends_eV": {"r²SCAN": [0.25, 1.95]}, "top_over_the_lowest_form_eV": {"r²SCAN": 3.72}}], "lowest_route_along_[1-10]": {"hops_in_a_repeat": 10, "repeat_A": {"[1-10]": 4.54, "[22-1]": 0.0}, "highest_hop": 2, "migration_barrier_eV": {"r²SCAN": 2.86, "PBEsol": 2.92, "RPBE": 2.74}}, "lowest_route_along_[22-1]": {"hops_in_a_repeat": 32, "repeat_A": {"[1-10]": 2.27, "[22-1]": 5.99}, "highest_hop": 6, "migration_barrier_eV": {"r²SCAN": 3.72, "PBEsol": 3.67, "RPBE": 3.47}}}], "result": {"in the perfect crystal": {"migration_barrier_eV": {"r²SCAN": 0.94, "PBEsol": 0.94, "RPBE": 0.87}}, "along [1-10]": {"migration_barrier_eV": {"r²SCAN": 2.86, "PBEsol": 2.92, "RPBE": 2.74}}, "along [22-1]": {"migration_barrier_eV": {"r²SCAN": 3.72, "PBEsol": 3.67, "RPBE": 3.47}}, "segregation_energy_eV_negative_if_bound": {"r²SCAN": -3.0, "PBEsol": -3.04, "RPBE": -2.81}, "easiest_top_over_the_lowest_state_in_the_perfect_crystal_eV": {"r²SCAN": -0.14, "PBEsol": -0.12, "RPBE": -0.07}, "easiest_direction_less_the_perfect_crystal_eV": {"r²SCAN": 1.92, "PBEsol": 1.98, "RPBE": 1.86}, "agreement": "The methods agree on the sign. In r²SCAN, PBEsol and RPBE the migration barrier is higher along the boundary. They span 0.12 eV, or 6% of the largest.", "with_the_segregation_energy_counted": {"about": "That difference plus the segregation energy is the change in the activation energy of the flux that this defect carries, while it's dilute and in equilibrium with the perfect crystal. A strongly bound one soon fills its sites, and then gains less. Another defect may carry more.", "easiest_direction_less_the_perfect_crystal_eV": {"r²SCAN": -1.09, "PBEsol": -1.06, "RPBE": -0.94}, "agreement": "The methods agree on the sign. In r²SCAN, PBEsol and RPBE that flux has a lower activation energy along the boundary. They span 0.15 eV, or 14% of the largest."}, "log10_rates": {"about": "The common logarithm of (kT/h) exp(−E/kT), per second, with that migration barrier as E. The prefactor is assumed, and entropies and correlation are left out, so it may be off by a few powers of ten. It's for a defect that is already there.", "at_100_C": {"easiest direction": {"r²SCAN": -25.7, "PBEsol": -26.5, "RPBE": -24.1, "spread": 2.4}, "perfect crystal": {"r²SCAN": 0.2, "PBEsol": 0.2, "RPBE": 1.1, "spread": 0.9}}, "at_400_C": {"easiest direction": {"r²SCAN": -8.3, "PBEsol": -8.7, "RPBE": -7.4, "spread": 1.3}, "perfect crystal": {"r²SCAN": 6.1, "PBEsol": 6.1, "RPBE": 6.6, "spread": 0.5}}}}, "structures": {"of": "Sn in place of Si, with one Si vacancy, at the boundary, relaxed in r²SCAN", "cell_A": [[6.8128, -5.9878, 0.0], [6.8128, 5.9878, 0.0], [0.0, 0.0, 24.0096]], "boundary_at_z_A": 12.0, "symbols": "W W W W W W Si Si Si Si Si Si Si Si Si Si Si Si Si Si Si Si Si Si W W W W W W W W W W W W W W W W W W W W W W W W W W W W W W W W W W W W W W W W W W Si Si Si Si Si Si Si Si Si Si Si Si Si Si Si Si Si Si Si Si Si Si Si Si Si Si Si Si Si Si Si Si Si Si Si Si Si Si Si Si Si Si Si Si Si Si Si Si Si Si Si Si Si Si Si Si Si Si Si Si Si Si Si Si Si Si Si Si Si Si Si Si Si Si Si Si Sn", "lowest_form_A": [[0.14, 4.98, 0.59], [4.12, 0.9, 22.95], [4.68, 4.98, 0.59], [8.66, 0.9, 22.95], [9.22, 4.98, 0.59], [13.2, 0.9, 22.95], [0.85, 2.56, 0.21], [2.73, 1.5, 1.09], [2.54, 4.21, 1.71], [1.9, 0.11, 22.13], [-0.33, 3.46, 22.42], [2.28, 4.47, 23.36], [5.39, 2.56, 0.21], [7.27, 1.5, 1.09], [7.08, 4.21, 1.71], [6.44, 0.11, 22.13], [4.22, 3.46, 22.42], [6.82, 4.47, 23.36], [9.93, 2.56, 0.21], [11.82, 1.5, 1.09], [11.62, 4.21, 1.71], [10.98, 0.11, 22.13], [8.76, 3.46, 22.42], [11.36, 4.47, 23.36], [0.37, 0.75, 2.11], [2.56, 2.47, 3.58], [0.29, 4.19, 5.06], [-2.0, 5.92, 6.53], [2.52, 1.65, 8.05], [0.21, 3.35, 9.48], [-2.02, 5.15, 10.93], [2.25, 0.86, 12.57], [2.04, 5.28, 14.17], [-0.24, 3.48, 15.58], [2.0, 1.78, 17.05], [4.25, 0.06, 18.54], [-0.31, 4.35, 20.03], [1.98, 2.64, 21.5], [4.91, 0.75, 2.11], [7.11, 2.47, 3.57], [4.83, 4.19, 5.06], [2.54, 5.92, 6.54], [7.07, 1.64, 8.02], [4.76, 3.37, 9.5], [2.48, 5.12, 11.01], [6.77, 1.03, 12.54], [6.51, 5.22, 14.12], [4.3, 3.48, 15.58], [6.53, 1.78, 17.06], [8.79, 0.07, 18.55], [4.23, 4.34, 20.03], [6.52, 2.64, 21.5], [9.45, 0.75, 2.11], [11.65, 2.47, 3.57], [9.37, 4.19, 5.06], [7.08, 5.92, 6.54], [11.61, 1.64, 8.03], [9.32, 3.35, 9.47], [7.11, 5.13, 10.98], [11.26, 0.94, 12.58], [11.05, 5.2, 14.11], [8.83, 3.5, 15.58], [11.08, 1.79, 17.07], [13.33, 0.07, 18.54], [8.77, 4.35, 20.04], [11.06, 2.64, 21.5], [0.27, 3.31, 2.6], [0.32, 5.9, 3.08], [2.57, 5.06, 4.11], [0.29, 1.62, 4.55], [2.55, 0.78, 5.58], [2.55, 3.35, 6.06], [0.26, 2.5, 7.06], [0.26, 5.07, 7.53], [2.51, 4.22, 8.57], [0.25, 0.78, 8.99], [0.23, 5.9, 10.04], [2.42, 2.62, 10.6], [0.11, 1.62, 11.38], [-0.15, 1.74, 13.68], [2.06, 2.68, 14.52], [2.03, 0.06, 15.07], [-0.26, 0.92, 16.1], [2.01, 4.35, 16.54], [-0.28, 5.21, 17.55], [-0.28, 2.65, 18.03], [1.97, 3.48, 19.06], [1.97, 0.91, 19.54], [-0.3, 1.76, 20.52], [1.93, 5.22, 20.98], [4.81, 3.31, 2.6], [4.86, 5.9, 3.08], [7.11, 5.06, 4.11], [4.83, 1.62, 4.56], [7.09, 0.77, 5.57], [7.09, 3.35, 6.05], [4.8, 2.51, 7.08], [4.8, 5.08, 7.56], [7.05, 4.24, 8.53], [4.78, 0.8, 8.98], [4.75, 5.87, 10.14], [7.08, 2.56, 10.41], [4.52, 1.59, 11.35], [5.98, 3.4, 12.29], [4.06, 4.42, 13.04], [4.36, 1.73, 13.71], [6.6, 2.65, 14.61], [6.54, 0.04, 15.03], [4.27, 0.9, 16.1], [6.55, 4.35, 16.55], [4.26, 5.21, 17.56], [4.25, 2.64, 18.04], [6.51, 3.48, 19.06], [6.51, 0.91, 19.54], [4.24, 1.76, 20.52], [6.47, 5.22, 20.98], [9.36, 3.31, 2.6], [9.4, 5.9, 3.08], [11.65, 5.06, 4.11], [9.37, 1.62, 4.56], [11.63, 0.77, 5.57], [11.63, 3.34, 6.04], [9.35, 2.5, 7.06], [9.34, 5.08, 7.54], [11.6, 4.24, 8.53], [9.34, 0.77, 9.0], [9.33, 5.89, 10.07], [11.62, 2.5, 10.41], [9.09, 1.59, 11.36], [10.58, 3.38, 12.31], [8.66, 4.44, 13.05], [8.88, 1.76, 13.73], [11.18, 2.66, 14.6], [11.1, 0.07, 15.08], [8.82, 0.92, 16.12], [11.1, 4.34, 16.55], [8.8, 5.21, 17.56], [8.8, 2.64, 18.04], [11.06, 3.48, 19.06], [11.06, 0.91, 19.54], [8.78, 1.76, 20.52], [11.02, 5.21, 20.98], [0.07, 4.24, 12.53]], "top_of_the_easiest_route_A": [[0.14, 4.98, 0.59], [4.12, 0.9, 22.95], [4.68, 4.98, 0.59], [8.66, 0.9, 22.95], [9.22, 4.98, 0.59], [13.2, 0.9, 22.95], [0.85, 2.56, 0.21], [2.73, 1.5, 1.09], [2.54, 4.21, 1.71], [1.9, 0.11, 22.13], [-0.33, 3.46, 22.42], [2.28, 4.47, 23.36], [5.39, 2.56, 0.21], [7.27, 1.5, 1.09], [7.08, 4.21, 1.71], [6.44, 0.11, 22.13], [4.22, 3.46, 22.42], [6.82, 4.47, 23.36], [9.93, 2.56, 0.21], [11.82, 1.5, 1.09], [11.62, 4.21, 1.71], [10.98, 0.11, 22.13], [8.76, 3.46, 22.42], [11.36, 4.47, 23.36], [0.4, 0.75, 2.11], [2.61, 2.46, 3.56], [0.35, 4.18, 5.06], [-1.92, 5.9, 6.53], [2.63, 1.61, 7.98], [0.34, 3.34, 9.51], [-1.88, 5.1, 10.99], [2.44, 0.86, 12.33], [1.88, 5.28, 14.09], [-0.42, 3.63, 15.68], [1.9, 1.77, 17.1], [4.19, 0.09, 18.54], [-0.35, 4.36, 20.05], [1.96, 2.64, 21.51], [4.94, 0.75, 2.11], [7.15, 2.46, 3.57], [4.9, 4.18, 5.05], [2.62, 5.9, 6.52], [7.17, 1.62, 8.03], [4.88, 3.35, 9.46], [2.72, 5.09, 10.93], [6.71, 1.01, 12.59], [6.39, 5.2, 14.1], [4.27, 3.52, 15.61], [6.47, 1.81, 17.08], [8.74, 0.07, 18.54], [4.19, 4.36, 20.04], [6.5, 2.64, 21.51], [9.48, 0.75, 2.11], [11.69, 2.46, 3.56], [9.44, 4.18, 5.05], [7.17, 5.9, 6.52], [11.72, 1.63, 8.01], [9.41, 3.32, 9.48], [7.22, 5.08, 10.93], [11.34, 0.91, 12.53], [10.97, 5.22, 14.07], [8.78, 3.5, 15.58], [11.0, 1.8, 17.08], [13.27, 0.07, 18.56], [8.73, 4.36, 20.04], [11.04, 2.64, 21.51], [0.3, 3.3, 2.59], [0.35, 5.89, 3.07], [2.62, 5.05, 4.1], [0.34, 1.61, 4.54], [2.62, 0.75, 5.54], [2.62, 3.33, 6.03], [0.36, 2.48, 7.05], [0.35, 5.06, 7.54], [2.63, 4.22, 8.5], [0.36, 0.78, 8.99], [0.37, 5.86, 10.13], [2.68, 2.47, 10.33], [0.02, 1.48, 11.48], [1.43, 3.38, 12.04], [-0.41, 4.52, 13.11], [-0.42, 0.89, 16.19], [2.01, -0.01, 15.14], [1.95, 4.3, 16.45], [-0.34, 5.25, 17.59], [-0.34, 2.67, 18.06], [1.92, 3.5, 19.05], [1.92, 0.94, 19.53], [-0.33, 1.76, 20.53], [1.91, 5.22, 20.98], [4.84, 3.3, 2.59], [4.9, 5.89, 3.07], [7.16, 5.05, 4.1], [4.88, 1.61, 4.54], [7.16, 0.75, 5.56], [7.16, 3.33, 6.04], [4.9, 2.49, 7.04], [4.9, 5.07, 7.52], [7.17, 4.22, 8.51], [4.91, 0.76, 8.97], [4.92, 5.87, 10.07], [7.16, 2.53, 10.42], [4.65, 1.58, 11.32], [5.98, 3.43, 12.25], [4.02, 4.4, 13.12], [4.26, 1.83, 13.71], [6.54, 2.68, 14.59], [6.46, 0.12, 15.1], [4.16, 0.98, 16.08], [6.45, 4.35, 16.56], [4.18, 5.22, 17.56], [4.18, 2.66, 18.05], [6.46, 3.49, 19.07], [6.47, 0.92, 19.55], [4.2, 1.76, 20.52], [6.44, 5.22, 20.99], [9.38, 3.3, 2.59], [9.44, 5.88, 3.07], [11.71, 5.05, 4.1], [9.43, 1.61, 4.55], [11.7, 0.76, 5.56], [11.71, 3.33, 6.04], [9.44, 2.48, 7.06], [9.44, 5.05, 7.52], [11.7, 4.2, 8.53], [9.46, 0.76, 8.98], [9.44, 5.84, 10.01], [11.73, 2.51, 10.43], [9.12, 1.51, 11.38], [10.55, 3.35, 12.26], [8.63, 4.46, 13.06], [8.82, 1.74, 13.75], [11.13, 2.65, 14.6], [11.02, 0.1, 15.04], [8.75, 0.89, 16.12], [11.01, 4.38, 16.58], [8.73, 5.21, 17.59], [8.73, 2.65, 18.05], [11.01, 3.5, 19.07], [11.01, 0.92, 19.55], [8.75, 1.76, 20.52], [10.99, 5.22, 20.98], [0.69, 1.95, 14.08]]}, "run_times": ["search for forms and paths on the learned potential PET-MAD (143 atoms): 2,307 s on 16 vCPUs (AMD EPYC).", "r²SCAN relaxations of forms, paths and saddles in the DFT code, 11 runs (143 atoms): 8 to 130 s each on one H100.", "force constants on the learned potential PET-MAD, from which DFT's optimiser starts, 9 runs (143 atoms): 32 to 226 s each on 8 vCPUs (Intel Xeon).", "search for forms and paths on the learned potential PET-MAD, 10 runs (80 to 143 atoms): 2 to 278 s each on 8 vCPUs (AMD EPYC, Intel Xeon).", "r²SCAN single point, with a search for lower electronic states, in the DFT code, 15 runs (143 to 432 atoms): 22 to 51 s each on one H100.", "PBEsol stresses of the perfect crystal, for its lattice, in the DFT code (3 atoms): 22 s on 16 vCPUs (AMD EPYC).", "PBEsol single point, with a search for lower electronic states, in the DFT code, 6 runs (143 to 432 atoms): 17 to 29 s each on one H100.", "RPBE stresses of the perfect crystal, for its lattice, in the DFT code (3 atoms): 25 s on 16 vCPUs (AMD EPYC).", "RPBE single point, with a search for lower electronic states, in the DFT code, 7 runs (143 to 432 atoms): 17 to 31 s each on one H100.", "r²SCAN single point, with a search for lower electronic states, in the DFT code (144 atoms): 21 s on one H200.", "PBEsol single point, with a search for lower electronic states, in the DFT code (144 atoms): 18 s on one H200.", "r²SCAN relaxations of forms, paths and saddles in the DFT code, 4 runs (80 atoms): 118 to 295 s each on 8 vCPUs (AMD EPYC 9755).", "r²SCAN single point, with a search for lower electronic states, in the DFT code, 7 runs (80 to 81 atoms): 194 to 299 s each on 8 vCPUs (AMD EPYC, AMD EPYC 9755).", "PBEsol single point, with a search for lower electronic states, in the DFT code, 5 runs (80 to 81 atoms): 87 to 268 s each on 8 vCPUs (AMD EPYC, AMD EPYC 9755).", "RPBE single point, with a search for lower electronic states, in the DFT code, 5 runs (80 to 81 atoms): 119 to 183 s each on 8 vCPUs (AMD EPYC, AMD EPYC 9755).", "r²SCAN relaxation (80 atoms): 38 s on 8 vCPUs (AMD EPYC 9755).", "r²SCAN relaxation (431 atoms): 20 s on one H100."]}